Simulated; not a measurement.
{"film": "amorphous In–Ga–Zn oxide (In:Ga:Zn = 3:1:2)", "defect": "one added O", "series": "Added O atoms in amorphous In–Ga–Zn oxide (In:Ga:Zn = 3:1:2), from site to site", "method": "Plane-wave PAW DFT in our DFT code, at the one k-point (¼, ¼, ¼) and at the film's own fixed lattice. r²SCAN found the structures, with the middle of a smooth cutoff at 330 eV in the searches and then at 540 eV. HSE06, DD-PBE0 and HISS are single points at those structures, at 510 eV. DD-PBE0 has 1/ε∞ = 0.26 of exact exchange, by the film's calculated ε∞, and HISS is a double range-separated hybrid. An even number of electrons was relaxed without spin, and then tested for a lower magnetic state in r²SCAN, but in the hybrids only at a peroxide's saddles with a narrow gap. \"HSE06, relaxed\" is no single point, but has each structure converged again in HSE06. At each charge DFT relaxed starting structures about the site. Where a first round of those gave a form of the wanted sort, with an even number of electrons, a learned potential proposed more. The lowest form of that sort was taken, which needn't be the lowest in the cell. Where hops were searched, it then settled, step by step, into any lower minimum that it reaches with its charge kept, either over less than 0.2 eV or, if that minimum is no hop away, by a way no higher than its lowest hop. The film wasn't annealed about it. At −2 the added O is an oxide ion like the rest, and is taken to be the one that is left over when all O are matched to the perfect film's sites by the least movement. At 0 two O are bonded, as a peroxide. The first starts lay within about 3.5 Å of the chosen O, and were followed wherever they relaxed to. The charge −1, which has one hole within 4.2 Å of the added O, was searched from their forms. A single hole counts as trapped if two atoms have at least 0.45 of its spin in r²SCAN, by Hirshfeld's moments. r²SCAN tends to spread a hole, and to distort the film too little about it. It may find none where a hybrid would, and the hybrids' single points may bind one too weakly. That, or a missed form, would make the correlation energy U too low. So a hole was also relaxed in HSE06 directly, with the metals pushed back from one O near the defect, and the spin set there. It began from r²SCAN's lowest minimum, or from the form with no hole, and r²SCAN's starts may include its result. In \"HSE06, relaxed\", levels and comparisons between sites take the lower of the two forms, unless that hole went over 4.2 Å away. Where it's over 0.1 eV the lower, those comparisons leave out the other methods' values that involve this charge, as a film's means always do. They leave out those values in every method where HSE06's hole didn't stay at the defect, and r²SCAN's lies over 0.2 eV above one that spread or went elsewhere. A formation energy has the Fermi level at the same method's conduction edge, counts O from ½O₂ at rest, and has Kumagai and Oba's correction for a charge's images. A level (q/q′) is the Fermi level at which those charges' lowest forms tie. Unless they say otherwise, levels are counted from the same method's conduction edge in the perfect cell, with its atoms at rest, so a positive one is in the band. The valence edge is that cell's highest filled level, and a level under it means that the holes would rather be in the band. Two charges' forms may lie at different places, and what is calculated from both then includes the energy of that move. The edges are from a 2×2×2 mesh through Γ. Electrons that spread over more than a quarter of the atoms are the band's, and give no value. Atoms' charges and spins, lengths and harmonic wavenumbers are r²SCAN's, the last with all but the defect's own atoms held. A free energy adds the ideal gases, those atoms' modes and an O₂'s spin states, less the chosen O's three modes for each O of the film that those atoms include or replace, and no other change in the film's vibrations or edges. To see whether the glass itself had relaxed, each of r²SCAN's forms was undone and relaxed, which can miss a gain. A form one hop away wasn't, and may include one. It's the end of a hop that was recorded, and others may end lower. In, Ga and Zn count as bonded to O, F or N within 2.65, 2.35 and 2.5 Å, and to Cl within 0.35 more. Two anions are bonded within 2.1 Å, or 2.3 with Cl. A metal's count of O leaves out an added O₂. Its bond to O is broken or made if it passes that length by 0.15 Å on both sides. Coordinates are in Å from the middle of the defect's anions, or from the O that has most of a lone hole, as are a form's distances to the chosen site and to other forms. The film's change leaves out any atom that is added or taken out, with its bonds.", "film's_making": "The film is modelled by 7 cubic, periodic and stoichiometric cells of 168 atoms, with no surface and no hydrogen of their own. A learned potential cooled each from a melt, at 10 K/ps from 1,900 to 700 K, at no pressure. 1 more of this film's cells was dropped for beginning to crystallise. r²SCAN relaxed the cells to zero pressure, though a cube keeps a shear stress of about 1 GPa, and aged them: it put a vacancy (neutral, and +2) or a proton at each O, or a hydride beside each metal atom, relaxed, undid that and relaxed again, and kept any form that was over 0.04 eV lower with no O–O or metal–metal bond. A wider search can still find lower ones. A sputtered or ALD film isn't made so, and its structure may differ.", "known_errors": "At 30 sites of ten such defects in three compositions, r²SCAN's search was repeated with up to twice the starts and other random shakes. Of their 55 forms, 51 kept their energy within 0.05 eV. The other four differed by 0.3 to 0.5 eV (20 to 35% of r²SCAN's mean gap), two each way, so a search can miss a lower form. In cells four times as large, relaxed again in r²SCAN at the lower cutoff and with no new search, 55 formation energies moved by 0.13 eV, and 39 levels by 0.12 (root mean squares; both about 9% of that gap). Those of charged added O, of two holes and of two trapped electrons moved by up to 0.5. At the same structures, 16 r²SCAN levels differed in VASP by 0.04 eV, and 47 formation energies by 0.08 (root mean squares; 3 and 6% of that gap). From each method's conduction edge, 27 two-electron levels of added O, and of N, F or Cl in an O's place, lay on average 0.60 eV higher in r²SCAN than in the RPA with G₀W₀'s edge, and 0.42 higher in HSE06 (20 and 14% of G₀W₀'s gap). DD-PBE0's and HISS's differed from the RPA's by 2 and 4% of it (root mean squares).", "lab_check": "No energy or level of this defect in an amorphous film was compared with a measurement, so those and their trends with composition are unchecked. We found no sound measured energy of a peroxide of In, Ga or Zn. In crystals, the enthalpies of making Li₂O₂, SrO₂ and BaO₂ from their metals' oxides and O₂ were compared with measured ones, at 298 K and with r²SCAN's harmonic modes. HSE06's were too high by 0.29 eV for each added O (a root mean square; 49% of their size), which misses our bar of 0.2 eV, DD-PBE0's by 49%, HISS's by 41% and r²SCAN's by 27%. HSE06's changes between metals were off by 17% of the measured changes, within our bar of 50%. HSE06's gap of amorphous InGaZnO₄ is 21% under measured ones, and DD-PBE0's and HISS's are 8 to 9% over.", "cell": {"atoms": "In36 Ga12 Zn24 O96", "side_Å": 12.86, "film's_density_g/cm³": 6.19}, "site": "cell 6, site 148, an O that was chosen at random, apart from its cell's others", "cell's_gap_eV": {"r²SCAN": 1.11, "HSE06": 2.2, "DD-PBE0": 2.98, "HISS": 3.09, "HSE06, relaxed": 2.25}, "calculated_static_permittivity_in_the_correction": 13.9, "charges": [{"charge": "0", "starting_structures": "54", "it_is": "a peroxide ion", "bonds": ["O–O at 1.491 Å"], "its_anions": [{"atom": "O", "its_metals_(and_how_many_O_each_has)": "Zn at 2.02 Å (5 O)", "Bader_charge_e": -0.64}, {"atom": "O", "its_metals_(and_how_many_O_each_has)": "Zn at 1.93 Å (4 O), Ga at 1.98 Å (4 O), In at 2.39 Å (6 O)", "Bader_charge_e": -0.79}], "from_the_chosen_site_Å": 3.86, "film's_change": {"furthest_move": "O by 0.19 Å"}, "atoms_within_3.5_Å_xyz": "O 0.33 -0.66 0.07; O -0.33 0.66 -0.07; Zn -2.15 0.09 -0.38; Ga -0.68 1.35 1.76; Zn 2.34 -0.40 0.04; O 1.86 0.35 -1.96; O 0.69 0.49 2.60; In 0.26 1.68 -2.15; Zn 0.80 -1.29 -2.49; O -2.46 -1.47 0.77; O 2.50 1.68 0.67; Zn 0.73 -1.56 2.60; O -0.75 -0.07 -3.08; O -0.49 -2.55 -1.96; In -1.26 -3.03 -0.03; O 2.41 -1.97 1.23; O -0.54 3.09 1.20", "its_own_atoms'_wavenumbers_cm⁻¹": [836, 479, 447, 375, 262, 226], "formation_energy_eV": {"r²SCAN": 1.19, "HSE06": 1.4, "DD-PBE0": 1.39, "HISS": 1.36, "HSE06, relaxed": 1.39}, "to_add_for_a_free_energy_eV": {"against": "0.2 bar of O₂"}}, {"charge": "−1", "starting_structures": "7", "its_anions": [{"atom": "O", "its_metals_(and_how_many_O_each_has)": "Zn at 1.98 Å (5 O), Zn at 2.01 Å (4 O), Zn at 2.25 Å (5 O), In at 2.34 Å (6 O)", "Bader_charge_e": -1.03, "spin": 0.47}], "atoms_with_at_least_0.1_of_the_hole's_spin": [{"atom": "O", "its_metals_(and_how_many_O_each_has)": "Zn at 1.98 Å (5 O), Zn at 2.01 Å (4 O), Zn at 2.25 Å (5 O), In at 2.34 Å (6 O)", "Bader_charge_e": -1.03, "spin": 0.47, "is_the_defect's_own_atom": true}, {"atom": "O", "its_metals_(and_how_many_O_each_has)": "Zn at 1.91 Å (5 O), Ga at 2.00 Å (5 O), In at 2.14 Å (6 O), In at 2.25 Å (7 O)", "Bader_charge_e": -1.23, "spin": 0.12, "from_the_first_Å": 2.69, "is_the_defect's_own_atom": false}, {"atom": "O", "its_metals_(and_how_many_O_each_has)": "Zn at 1.96 Å (5 O), In at 2.12 Å (5 O), In at 2.19 Å (5 O), In at 2.21 Å (6 O)", "Bader_charge_e": -1.22, "spin": 0.12, "from_the_first_Å": 2.42, "is_the_defect's_own_atom": false}, {"atom": "Zn", "Bader_charge_e": 1.4, "spin": 0.1, "from_the_first_Å": 1.98, "is_the_defect's_own_atom": false}], "from_the_chosen_site_Å": 6.46, "film's_change": {"furthest_move": "Zn by 0.73 Å", "move_over_0.5_Å": "1 Zn", "bonds_broken": "1 Zn–O"}, "atoms_within_3.5_Å_xyz": "O 0.00 0.00 0.00; Zn -1.20 1.09 -1.14; Zn 0.58 1.60 1.07; Zn 0.69 -1.89 -1.02; In -0.27 -1.23 1.98; O 1.50 -1.74 0.76; O -2.65 0.04 -0.46; O 0.32 0.66 2.74; O -0.17 2.80 -0.47; O -1.78 -2.16 0.78; O -0.03 1.07 -2.73; O -0.91 -2.13 -2.04; Ga -2.40 -1.84 -1.07; O 1.92 -1.40 -2.48; O 2.32 2.46 0.88", "formation_energy_eV": {"r²SCAN": 0.4, "HSE06": 0.79, "DD-PBE0": 0.45, "HISS": 0.34, "HSE06, relaxed": 0.67}, "of_which_the_images'_correction_in_r²SCAN_eV": 0.1, "the_hole_as_it_relaxed_in_HSE06_directly,_with_that_method's_lengths_and_spins": {"its_anions": [{"atom": "O", "its_metals_(and_how_many_O_each_has)": "Zn at 2.04 Å (4 O), Zn at 2.05 Å (5 O), In at 2.28 Å (6 O)", "spin": 0.72}], "atoms_with_at_least_0.1_of_the_hole's_spin": [{"atom": "O", "its_metals_(and_how_many_O_each_has)": "Zn at 2.04 Å (4 O), Zn at 2.05 Å (5 O), In at 2.28 Å (6 O)", "spin": 0.72, "is_the_defect's_own_atom": true}, {"atom": "O", "its_metals_(and_how_many_O_each_has)": "Zn at 1.94 Å (5 O), Ga at 1.98 Å (5 O), In at 2.13 Å (6 O), In at 2.26 Å (7 O)", "spin": 0.1, "from_the_first_Å": 2.58, "is_the_defect's_own_atom": false}], "from_the_chosen_site_Å": 6.42, "from_the_other_charges'_forms_Å": {"0": 3.4, "−2": 0.1}, "film's_change": {"furthest_move": "Zn by 0.63 Å", "move_over_0.5_Å": "1 Zn", "bonds_broken": "1 Zn–O"}, "formation_energy_eV": {"HSE06, relaxed": 0.67}}}, {"charge": "−2", "starting_structures": "48", "it_is": "an oxide ion", "its_anions": [{"atom": "O", "its_metals_(and_how_many_O_each_has)": "Zn at 1.93 Å (4 O), Zn at 1.95 Å (5 O), Zn at 1.99 Å (4 O), In at 2.24 Å (6 O)", "Bader_charge_e": -1.3}], "from_the_chosen_site_Å": 6.38, "film's_change": {"furthest_move": "Zn by 0.79 Å", "move_over_0.5_Å": "2 Zn", "bonds_broken": "2 Zn–O"}, "atoms_within_3.5_Å_xyz": "O 0.00 0.00 0.00; Zn 0.62 1.54 1.00; Zn -1.18 1.00 -1.19; Zn 0.71 -1.53 -1.06; In -0.21 -1.27 1.83; O 1.57 -1.91 0.66; O -2.73 -0.05 -0.56; O 0.37 0.60 2.70; O -0.11 2.78 -0.56; O -1.76 -2.23 0.70; O 0.02 0.98 -2.81; O -0.83 -2.16 -2.07; Ga -2.37 -1.91 -1.15; O 2.36 2.39 0.81", "its_own_atoms'_wavenumbers_cm⁻¹": [549, 512, 316], "highest_filled_Kohn–Sham_level,_where_it's_over_the_valence_edge_and_lies_at_the_defect,_from_the_conduction_edge_eV": {"r²SCAN": -0.46, "HSE06": -1.53, "DD-PBE0": -2.32, "HISS": -2.41, "HSE06, relaxed": -1.59}, "formation_energy_eV": {"r²SCAN": -0.14, "HSE06": -0.23, "DD-PBE0": -0.93, "HISS": -1.17, "HSE06, relaxed": -0.31}, "of_which_the_images'_correction_in_r²SCAN_eV": 0.4, "to_add_for_a_free_energy_eV": {"against": "0.2 bar of O₂", "100 °C": 0.39}}], "between_the_charges'_forms_in_r²SCAN_Å": {"0 and −1": 3.6, "0 and −2": 3.4, "−1 and −2": 0.1}, "levels_from_the_conduction_edge_eV": {"(0/−2)": {"r²SCAN": -0.66, "HSE06": -0.82, "DD-PBE0": -1.16, "HISS": -1.26, "HSE06, relaxed": -0.85}, "(0/−1)": {"r²SCAN": -0.79, "HSE06": -0.61, "DD-PBE0": -0.94, "HISS": -1.01, "HSE06, relaxed": -0.72}, "(−1/−2)": {"r²SCAN": -0.54, "HSE06": -1.02, "DD-PBE0": -1.38, "HISS": -1.52, "HSE06, relaxed": -0.98}}, "those_levels_over_the_valence_edge_eV": {"(0/−2)": {"r²SCAN": 0.44, "HSE06": 1.38, "DD-PBE0": 1.82, "HISS": 1.83, "HSE06, relaxed": 1.4}, "(0/−1)": {"r²SCAN": 0.32, "HSE06": 1.59, "DD-PBE0": 2.04, "HISS": 2.08, "HSE06, relaxed": 1.53}, "(−1/−2)": {"r²SCAN": 0.56, "HSE06": 1.17, "DD-PBE0": 1.6, "HISS": 1.57, "HSE06, relaxed": 1.27}}, "correlation_energy_U,_the_second_electron's_level_less_the_first's_eV": {"r²SCAN": 0.24, "HSE06": -0.41, "DD-PBE0": -0.44, "HISS": -0.51, "HSE06, relaxed": -0.27}, "stablest_of_these_charges_at_the_conduction_edge,_before_any_hop": {"r²SCAN": "−2", "HSE06": "−2", "DD-PBE0": "−2", "HISS": "−2", "HSE06, relaxed": "−2"}, "those_methods_agree_on_it": true, "note_on_the_runs": "A run of rough relaxations has up to four, with the time of all and the steps of the longest.", "run_times": ["rough r²SCAN relaxations of a search, in our DFT code, 38 runs (168 to 169 atoms): 108 to 2,063 s each on 4 vCPUs (AMD EPYC, Intel Xeon).", "relaxations with a learned potential, and not DFT, 2 runs (169 atoms): 7 to 8 s each on one shared H100.", "r²SCAN relaxation and single point, in our DFT code, 4 runs (168 to 169 atoms): 220 to 397 s each on 8 vCPUs (AMD EPYC, Intel Xeon).", "single points in HSE06, DD-PBE0, HISS, with the search for lower states, in our DFT code, 3 runs (169 atoms): 42 to 139 s each on one H100.", "HSE06 relaxation and single point, in our DFT code, 4 runs (169 atoms): 21 to 70 s each on one H100.", "r²SCAN force constants by finite differences, in our DFT code, 3 runs (168 to 169 atoms): 245 to 795 s each on 8 vCPUs (AMD EPYC, Intel Xeon).", "the molecule O₂ in each method, in our DFT code (2 atoms): 46 s on one H200.", "rough r²SCAN relaxations of a search, in our DFT code (168 atoms): 51 s on 8 vCPUs (AMD EPYC).", "single points in HSE06, DD-PBE0, HISS, with the search for lower states, in our DFT code (168 atoms): 40 s on one H200.", "HSE06 relaxation and single point, in our DFT code (168 atoms): 32 s on one H200.", "single points in r²SCAN, HSE06, DD-PBE0, HISS, with the search for lower states, in our DFT code (168 atoms): 137 s on one H200.", "single points in HSE06, with the search for lower states, in our DFT code (168 atoms): 41 s on one H200."]}